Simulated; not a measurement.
{"formula": "Zr2NiPdCu2Ga2", "space_group": "P-4m2", "property": "Bader charges", "method": {"name": "r²SCAN, with Bader's analysis of the density", "program": "our DFT code", "known_error": "In our tests on over 100 crystals, our DFT code's and VASP's mean charges of an element differed by 0.01 e in the median, and by about 0.3 e at most, in perchlorates, where our DFT code's match a calculation with all the electrons."}, "notes": ["Sites are numbered by element in the order of the structure's list, and are given only where an element's atoms differ by 0.05 e or more.", "A Bader charge is not an oxidation state: in a salt it's usually smaller, and in an alloy it also counts how the atoms share the space.", "Our own script averages the atoms' charges, and gives any maximum of the density on a bond between two like atoms of a non-metal or metalloid to those atoms.", "Electrons between the atoms, as in an electride, count as an atom's unless the density has a maximum there."], "values": {"mean_charges_e": {"Zr": 1.56, "Ni": -0.84, "Pd": -1.1, "Cu": -0.48, "Ga": -0.11}, "charges_of_unlike_sites_e": {"Cu1": -0.53, "Cu2": -0.43}, "mean_basin_volumes_Å3": {"Zr": 13.3, "Ni": 15.2, "Pd": 19.1, "Cu": 14.3, "Ga": 15.3}}, "structure": {"cell": {"a": 4.361, "c": 6.307}, "sites": [["Zr", "2g", 0, 0.5, 0.2378], ["Ni", "1a", 0, 0, 0], ["Pd", "1c", 0.5, 0.5, 0.5], ["Cu", "1b", 0.5, 0.5, 0], ["Cu", "1d", 0, 0, 0.5], ["Ga", "2g", 0, 0.5, 0.7585]], "relaxed_in": "r²SCAN", "starting_structure": "a calculated one from the Open Quantum Materials Database"}, "ground_state": {"method": "r²SCAN", "program": "our DFT code", "energy_above_hull_meV_per_atom": 70, "magnetic_order": "none"}, "run_times": {"this_property": ["Our DFT code, r²SCAN single point with Bader charges (8 atoms, 720 k-points): 49 s on 4 vCPUs (AMD EPYC)."]}}